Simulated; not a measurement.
{"material": "amorphous SiO₂/largely crystalline HfO₂ with an oxide layer of 50% Ta and 50% Zr, at 10.9×10¹⁴ cations/cm²", "family": "thinner and thicker dipole layers between amorphous silica and largely crystalline hafnia", "design": {"dopant": "Ta", "codopant": "Zr", "share": 50, "cations": 12}, "added_cations_1e14_per_cm2": {"Ta": 5.44, "Zr": 5.44}, "method": "Learned potentials made this structure. NEP89 quenched the two films, and PET-MAD relaxed them, and then, with every mass set to 25 u, melted the middle of the stack at 5000 K, held it at 3200 K for 4.5 ps, cooled it to 1400 K in 9 ps and then to 100 K, and relaxed it. r²SCAN at 500 eV (PAW, Γ point, dipole correction) then relaxed it for up to 12 steps, towards 0.12 eV/Å. Atoms tagged 0 stayed where the potentials put them, and those tagged 2 moved as one body. The undoped stacks' and crystalline oxides' values were calculated beforehand in the DFT code, with the same PAW files. A threshold shift is the vacuum step of a blank, which is the same stack with a layer of HfO₂, less this stack's. The blank's layer has as many cations as this one. What HSE06 adds to the blank is taken from a blank with eight. No cell was tested for whether bonds still join the silica to the hafnia.", "check_against_measurements": "At this dose the method failed its check. With La, Al and Y, mean shifts from the blank were 0.37 V off, where predicting no shift gives 0.29, though the three came out in the measured order. From the stack with no layer, which wasn't the check's zero, they were 0.20 V off. The measured values were interpolated or scaled from other doses, and the other elements and quantities are unchecked at this one. Measured with Ta alone, in other stacks: about +0.1 V from a cap of unknown dose (Sato et al., VLSI Symposium 2008). No measured shift was compared for Zr.", "limits": "There is no silicon channel, gate metal or fixed charge, and the layer was put at the interface by hand. The potentials have no explicit long-range electrostatics. PET-MAD's energies favour large dipoles more than r²SCAN's do, so it probably exaggerates differences between layers. The slab's free faces can set its gap. The melt's height is fixed by an assumed volume for each oxide, which the added thickness mostly repeats.", "note": "This is one small glass. Its step scatters from glass to glass by 0.6 to 1.2 V, depending on the layer, so only the mean of many is a prediction. A state's shares are as the DFT code divides it among the atoms, and another division would give other shares.", "zero_of_the_shifts": "The blank only adds HfO₂ to HfO₂, which should shift nothing, yet its vacuum step lies 0.41 ± 0.05 V from that of the stack with no layer, for an unknown cause. So the zero of these shifts is unsure by about that much, and those from the blank were mostly more negative than the measured ones. This layer's mean shift is negative from the blank and positive from the stack with no layer, so the calculation doesn't show which way it moves a threshold.", "threshold_shift_of_all_cells_V": {"mean": -0.177, "standard_error": 0.065, "cells": 128, "mean_from_the_stack_with_no_layer": 0.232}, "r2SCAN": {"vacuum_step_hafnia_less_silica_eV": -1.206, "slab_gap_eV": 4.044, "highest_filled_state_shares": {"O": 0.95, "Si": 0.0, "Hf": 0.05, "Zr": 0.0, "Ta": 0.0}, "lowest_empty_state_shares": {"O": 0.33, "Si": 0.0, "Hf": 0.03, "Zr": 0.26, "Ta": 0.38}, "threshold_shift_V": -0.252, "largest_force_left_eV_per_angstrom": 0.113, "dopants": {"Ta": {"effective_coordination_number": 4.86, "oxygen_bond_angstrom": 1.923, "share_of_its_oxygens_on_Si": 0.21, "share_of_its_oxygens_on_Hf": 0.25}, "Zr": {"effective_coordination_number": 5.38, "oxygen_bond_angstrom": 2.079, "share_of_its_oxygens_on_Si": 0.11, "share_of_its_oxygens_on_Hf": 0.57}}, "Si_O_Si_bridges": 44, "oxygens_on_one_Si": 8, "O_O_bonds": 0}, "structure_from_the_learned_potentials": {"cell_angstrom": [10.5, 10.5, 31.0], "elements": "O O O O O O O O O Si O O Si Si O Si Si Si O O O O O O O Si O O O O O Si O O O O O O O O O O Si Si Si O Si O O O Si O O O Si Si O O Si Si Si O Si O Si Si O O Si O Si Si O Hf O O O O O O O Hf Hf O O O Hf Hf O Hf O O O Hf Hf O Hf O O O Hf O O O O O O Hf O O O O Hf O O Hf O Hf Hf O O O O Hf O Hf O O O O O Hf O Hf Hf O Hf Hf O Hf O Hf O O O O O Zr O O O O O Ta O O O Ta Ta O O Zr Ta O O O O Zr Zr O O O Ta O O Zr O Zr O O Ta O O", "tags": "100100010010101110101101110110001101111000110010000000101110111110110000222121121221112121122211111112121211212221111122122112111222221221222122111111111111111111111111111111111111111", "positions_angstrom": [[2.31, 2.36, 10.322], [7.977, 2.748, 6.892], [0.426, 9.484, 7.474], [2.589, 9.59, 12.509], [2.584, 2.646, 5.764], [4.185, 0.449, 6.225], [9.515, 9.741, 5.287], [1.631, 5.696, 9.93], [2.039, 4.202, 7.791], [7.746, 1.691, 8.087], [0.081, 9.953, 12.23], [6.371, 1.012, 7.63], [3.229, 1.828, 9.112], [0.568, 9.525, 5.848], [4.557, 5.254, 14.627], [5.096, 4.394, 9.26], [1.253, 5.548, 11.512], [9.56, 9.828, 8.262], [6.479, 10.269, 10.142], [1.297, 8.131, 5.35], [8.275, 6.09, 10.293], [4.016, 0.554, 9.696], [8.597, 4.931, 5.65], [8.569, 8.369, 11.64], [7.532, 2.182, 9.602], [2.255, 2.728, 11.906], [0.085, 3.268, 6.262], [9.385, 8.288, 14.802], [5.146, 4.416, 10.878], [8.351, 9.051, 7.506], [9.152, 0.88, 8.092], [5.559, 10.349, 6.883], [3.75, 3.031, 12.505], [4.376, 7.896, 13.331], [2.138, 6.81, 7.526], [1.629, 1.533, 12.794], [9.82, 9.498, 9.786], [5.975, 1.934, 11.583], [1.235, 3.981, 11.971], [9.245, 4.48, 8.234], [2.243, 1.184, 7.917], [7.773, 6.522, 7.601], [8.792, 6.764, 11.711], [4.114, 9.107, 12.323], [9.147, 3.828, 6.726], [1.614, 5.299, 5.467], [5.281, 3.323, 12.042], [8.038, 7.598, 5.265], [1.598, 0.23, 5.515], [6.657, 4.666, 8.861], [1.607, 3.85, 6.272], [4.051, 5.562, 8.784], [10.165, 6.702, 6.63], [6.602, 9.758, 5.744], [7.083, 1.131, 10.755], [1.216, 6.734, 6.191], [9.348, 5.269, 17.354], [8.065, 6.54, 13.197], [5.013, 9.798, 9.653], [2.69, 1.112, 6.347], [7.95, 7.547, 14.516], [5.099, 10.298, 12.855], [9.319, 9.747, 11.297], [4.448, 8.755, 10.762], [1.35, 10.466, 13.047], [8.066, 5.465, 8.782], [4.392, 2.968, 8.768], [8.423, 0.587, 11.476], [8.619, 6.443, 6.229], [5.19, 9.317, 8.115], [2.451, 5.576, 8.539], [8.099, 9.102, 5.894], [5.552, 3.9, 23.918], [4.082, 7.4, 25.305], [2.786, 2.153, 25.68], [4.168, 9.102, 21.837], [5.229, 9.15, 25.731], [6.953, 5.722, 22.039], [1.508, 6.826, 15.359], [8.082, 3.901, 23.728], [6.365, 5.925, 18.228], [6.668, 5.65, 24.209], [1.418, 2.153, 24.205], [1.659, 2.159, 21.998], [4.218, 4.22, 17.169], [6.98, 2.032, 22.024], [1.419, 9.152, 24.203], [0.499, 5.665, 20.363], [10.48, 2.15, 25.732], [3.102, 0.438, 21.638], [8.941, 3.096, 15.091], [2.787, 9.155, 25.678], [2.786, 5.656, 25.679], [4.082, 0.4, 25.308], [8.45, 3.898, 21.602], [4.54, 3.9, 19.997], [3.14, 3.879, 21.618], [1.792, 9.198, 17.043], [9.893, 3.954, 20.082], [6.437, 3.861, 13.095], [5.552, 9.113, 20.325], [2.832, 7.402, 23.721], [9.51, 9.079, 21.795], [5.227, 5.649, 25.731], [8.516, 2.111, 18.069], [8.036, 5.653, 25.685], [4.215, 2.214, 21.93], [5.028, 2.335, 16.807], [0.302, 3.902, 23.919], [6.927, 9.158, 22.024], [0.303, 7.402, 23.918], [10.48, 9.152, 25.731], [9.333, 7.401, 25.311], [7.068, 3.936, 20.198], [9.522, 5.7, 21.844], [5.744, 5.611, 20.324], [1.745, 0.343, 20.109], [0.526, 9.192, 20.444], [4.081, 3.899, 25.309], [8.082, 0.402, 23.726], [9.622, 7.234, 19.796], [8.038, 2.154, 25.686], [8.084, 7.4, 23.727], [0.415, 2.058, 20.246], [1.698, 5.578, 22.002], [6.669, 2.152, 24.211], [1.661, 9.232, 22.106], [1.583, 5.755, 18.342], [4.244, 5.592, 21.854], [2.832, 0.402, 23.722], [5.554, 0.402, 23.919], [9.335, 0.4, 25.309], [0.303, 0.402, 23.915], [1.417, 5.653, 24.205], [3.143, 7.342, 21.616], [5.229, 2.151, 25.735], [6.67, 9.151, 24.208], [8.35, 0.328, 21.572], [5.556, 7.401, 23.918], [9.332, 3.901, 25.312], [8.038, 9.154, 25.684], [8.344, 7.374, 21.63], [2.829, 3.902, 23.724], [10.479, 5.652, 25.733], [9.46, 2.079, 21.718], [9.73, 0.293, 19.92], [5.349, 1.939, 14.812], [8.124, 7.09, 18.17], [4.758, 9.272, 18.331], [7.715, 8.97, 17.946], [4.126, 7.262, 16.304], [9.474, 0.004, 16.792], [1.914, 3.773, 19.967], [3.682, 8.983, 16.904], [4.542, 7.31, 20.1], [6.584, 3.746, 16.126], [6.032, 1.788, 18.4], [0.611, 6.063, 16.815], [6.024, 10.468, 14.492], [10.318, 6.244, 11.822], [1.664, 7.496, 20.235], [2.343, 3.555, 17.921], [0.046, 9.273, 16.01], [7.126, 0.177, 19.912], [6.912, 8.814, 14.378], [3.225, 1.864, 17.398], [0.616, 2.418, 18.163], [5.703, 2.217, 20.404], [5.573, 5.604, 16.343], [7.085, 7.434, 20.052], [10.09, 7.697, 17.2], [7.383, 6.719, 15.83], [7.158, 2.85, 14.504], [4.619, 0.448, 20.289], [1.028, 4.189, 16.337], [9.643, 3.276, 16.983], [2.354, 6.222, 12.451], [3.233, 6.555, 14.171], [0.998, 10.176, 14.61], [7.502, 1.069, 13.936], [7.681, 0.425, 17.982], [4.358, 10.033, 15.544], [6.665, 0.497, 16.413]]}, "structure_after_r2SCAN": {"cell_angstrom": [10.5, 10.5, 31.0], "elements": "O O O O O O O O O Si O O Si Si O Si Si Si O O O O O O O Si O O O O O Si O O O O O O O O O O Si Si Si O Si O O O Si O O O Si Si O O Si Si Si O Si O Si Si O O Si O Si Si O Hf O O O O O O O Hf Hf O O O Hf Hf O Hf O O O Hf Hf O Hf O O O Hf O O O O O O Hf O O O O Hf O O Hf O Hf Hf O O O O Hf O Hf O O O O O Hf O Hf Hf O Hf Hf O Hf O Hf O O O O O Zr O O O O O Ta O O O Ta Ta O O Zr Ta O O O O Zr Zr O O O Ta O O Zr O Zr O O Ta O O", "tags": "100100010010101110101101110110001101111000110010000000101110111110110000222121121221112121122211111112121211212221111122122112111222221221222122111111111111111111111111111111111111111", "positions_angstrom": [[2.327, 2.284, 10.359], [7.977, 2.748, 6.892], [0.426, 9.484, 7.474], [2.664, 9.539, 12.447], [2.584, 2.646, 5.764], [4.185, 0.449, 6.225], [9.515, 9.741, 5.287], [1.645, 5.649, 9.936], [2.039, 4.202, 7.791], [7.746, 1.691, 8.087], [0.142, 9.922, 12.193], [6.371, 1.012, 7.63], [3.239, 1.796, 9.126], [0.568, 9.525, 5.848], [4.66, 5.064, 14.563], [5.094, 4.386, 9.266], [1.29, 5.466, 11.515], [9.56, 9.828, 8.262], [6.512, 10.22, 10.118], [1.297, 8.131, 5.35], [8.309, 6.08, 10.282], [4.038, 0.525, 9.698], [8.597, 4.931, 5.65], [8.639, 8.313, 11.696], [7.535, 2.169, 9.607], [2.281, 2.645, 11.942], [0.085, 3.268, 6.262], [9.489, 8.022, 14.785], [5.164, 4.357, 10.889], [8.351, 9.051, 7.506], [9.152, 0.88, 8.092], [5.559, 10.349, 6.883], [3.783, 2.964, 12.524], [4.412, 7.773, 13.282], [2.138, 6.81, 7.526], [1.683, 1.452, 12.859], [9.806, 9.444, 9.775], [5.968, 1.845, 11.563], [1.26, 3.901, 11.987], [9.245, 4.48, 8.234], [2.243, 1.184, 7.917], [7.773, 6.522, 7.601], [8.846, 6.703, 11.705], [4.169, 8.997, 12.283], [9.147, 3.828, 6.726], [1.614, 5.299, 5.467], [5.312, 3.247, 12.042], [8.038, 7.598, 5.265], [1.598, 0.23, 5.515], [6.657, 4.666, 8.861], [1.607, 3.85, 6.272], [4.051, 5.562, 8.784], [10.165, 6.702, 6.63], [6.602, 9.758, 5.744], [7.108, 1.081, 10.738], [1.216, 6.734, 6.191], [9.474, 4.959, 17.313], [8.114, 6.377, 13.156], [5.032, 9.769, 9.651], [2.69, 1.112, 6.347], [8.039, 7.316, 14.514], [5.205, 10.138, 12.814], [9.354, 9.699, 11.298], [4.483, 8.675, 10.714], [1.417, 10.365, 13.038], [8.066, 5.465, 8.782], [4.379, 2.958, 8.781], [8.454, 0.54, 11.446], [8.619, 6.443, 6.229], [5.19, 9.317, 8.115], [2.451, 5.576, 8.539], [8.099, 9.102, 5.894], [5.678, 3.532, 23.859], [4.208, 7.033, 25.247], [2.912, 1.786, 25.622], [4.29, 8.742, 21.789], [5.354, 8.782, 25.672], [7.074, 5.37, 21.972], [1.615, 6.603, 15.34], [8.207, 3.534, 23.669], [6.481, 5.599, 18.176], [6.794, 5.282, 24.15], [1.544, 1.785, 24.147], [1.78, 1.804, 21.929], [4.309, 3.945, 17.096], [7.104, 1.669, 21.974], [1.545, 8.784, 24.144], [0.606, 5.303, 20.318], [10.606, 1.782, 25.673], [3.218, 0.084, 21.58], [9.029, 2.834, 15.038], [2.913, 8.787, 25.619], [2.911, 5.288, 25.621], [4.208, 0.032, 25.249], [8.565, 3.542, 21.544], [4.643, 3.542, 19.92], [3.258, 3.524, 21.558], [1.918, 8.922, 17.014], [9.994, 3.6, 20.022], [6.506, 3.719, 13.088], [5.671, 8.759, 20.293], [2.958, 7.034, 23.662], [9.633, 8.719, 21.728], [5.353, 5.282, 25.672], [8.653, 1.807, 18.024], [8.162, 5.285, 25.626], [4.34, 1.866, 21.881], [5.162, 2.062, 16.781], [0.428, 3.535, 23.86], [7.053, 8.8, 21.968], [0.429, 7.035, 23.859], [10.606, 8.784, 25.672], [9.459, 7.034, 25.252], [7.174, 3.572, 20.153], [9.648, 5.343, 21.798], [5.851, 5.251, 20.263], [1.86, -0.015, 20.048], [0.645, 8.838, 20.386], [4.207, 3.532, 25.25], [8.208, 0.034, 23.668], [9.722, 6.858, 19.739], [8.164, 1.786, 25.627], [8.209, 7.033, 23.668], [0.531, 1.703, 20.181], [1.82, 5.214, 21.945], [6.795, 1.784, 24.152], [1.786, 8.873, 22.04], [1.706, 5.439, 18.286], [4.368, 5.235, 21.791], [2.958, 0.034, 23.663], [5.68, 0.034, 23.86], [9.46, 0.032, 25.251], [0.429, 0.034, 23.856], [1.543, 5.286, 24.146], [3.259, 6.987, 21.558], [5.354, 1.783, 25.677], [6.796, 8.784, 24.149], [8.478, -0.026, 21.521], [5.682, 7.033, 23.859], [9.458, 3.533, 25.254], [8.163, 8.786, 25.625], [8.462, 7.014, 21.573], [2.955, 3.534, 23.666], [10.605, 5.284, 25.674], [9.585, 1.724, 21.653], [9.841, -0.056, 19.853], [5.467, 1.707, 14.784], [8.238, 6.782, 18.119], [4.902, 8.957, 18.293], [7.845, 8.67, 17.916], [4.252, 7.036, 16.242], [9.612, -0.301, 16.768], [2.015, 3.441, 19.911], [3.813, 8.748, 16.873], [4.653, 6.962, 20.044], [6.686, 3.492, 16.091], [6.162, 1.462, 18.356], [0.728, 5.76, 16.771], [6.14, 10.233, 14.452], [10.366, 6.174, 11.814], [1.769, 7.137, 20.186], [2.459, 3.246, 17.872], [0.187, 8.98, 15.981], [7.237, -0.138, 19.876], [6.991, 8.564, 14.372], [3.379, 1.566, 17.399], [0.746, 2.108, 18.098], [5.815, 1.858, 20.37], [5.655, 5.339, 16.31], [7.196, 7.097, 19.994], [10.222, 7.402, 17.176], [7.49, 6.453, 15.804], [7.242, 2.634, 14.443], [4.731, 0.092, 20.246], [1.147, 3.898, 16.271], [9.77, 2.963, 16.918], [2.408, 6.123, 12.443], [3.341, 6.388, 14.147], [1.103, 9.939, 14.577], [7.588, 0.847, 13.872], [7.8, 0.126, 17.943], [4.474, 9.826, 15.528], [6.814, 0.22, 16.352]]}, "run_times": ["melt and quench of 2 cells with the learned potential PET-MAD, 64 runs (183 atoms): 2,191 to 5,471 s each on 4 vCPUs (AMD EPYC, Intel Xeon).", "r²SCAN relaxation, 128 runs (183 atoms): 156 to 1,100 s each on 16 vCPUs (AMD EPYC, Intel Xeon).", "HSE06 single point, 4 runs (183 atoms): 549 to 808 s each on 16 vCPUs (AMD EPYC)."]}